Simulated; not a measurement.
{"film": "amorphous In–Ga oxide (In:Ga = 3:1)", "defect": "one added H", "method": "Plane-wave PAW DFT in VASP 6.6.1, with the potentials In_d, Ga_d_GW, Zn, O and H, at 450 eV, in a periodic amorphous cell of about 72 metal atoms, made self-consistent at the one k-point (¼, ¼, ¼). Each run begins with a rough one in PBEsol, which in a charged cell gives a BRMIX warning, as it starts from neutral atoms. Every run is a single point at a structure that r²SCAN relaxed in our DFT code, in a cell that a learned potential had quenched. A defect's structure is a minimum from a search about one site. It needn't be the lowest there, nor its charge the stable one. The cell has one defect for about 100 O, and a uniform background cancels any charge. Its O are matched to the perfect film's by the least movement, which also names any vacant site, and a distance from the defect is from the nearest of that site and its H. r²SCAN and LAK are meta-GGAs, and HSE06 is a screened hybrid. A quadrupole coupling, as NMR sees it, is C_Q = eQV_zz/h, where V_zz is the largest principal value in size of the electric field gradient at the nucleus, with the atoms at rest and no spin. η is that tensor's asymmetry, from 0 to 1, and near 1 the sign of C_Q means little. Q is 2.85783 for ²H, −25.58 for ¹⁷O, 772 for ¹¹⁵In, 107 for ⁷¹Ga and 122 for ⁶⁷Zn, in mb (Pyykkö, Mol. Phys. 116, 1328, 2018), the last good to 8%. The cores are frozen, so their polarisation is left out. The atoms described are any H, any hydroxyl's O, the nearest metal to any H on metal and, where electrons are trapped, the nearby metal or pair of metals whose spheres gain most s electrons in r²SCAN. Beside an H, those must also match the metals that hold the electrons in our DFT code. If that leaves no O or no metal, the most changed one is added, which is that within 4 Å whose 1s level the defect moves most, up or down. In, Ga and Zn count as bonded to O within 2.65, 2.35 and 2.5 Å, and to H within 2.45, 2.2 and 2.25, and H to O within 1.3.", "film's_making": "The film is modelled by 8 cubic, periodic and stoichiometric cells of 180 atoms, with no surface and no hydrogen of their own. A learned potential cooled each from a melt, at 10 K/ps from 1,900 to 700 K, at no pressure. r²SCAN relaxed the cells to zero pressure, though a cube keeps a shear stress of about 1 GPa, and aged them: it put a vacancy (neutral, and +2) or a proton at each O, or a hydride beside each metal atom, relaxed, undid that and relaxed again, and kept any form that was over 0.04 eV lower with no O–O or metal–metal bond. A wider search can still find lower ones. A sputtered or ALD film isn't made so, and its structure may differ.", "known_errors": "Against PySCF's r²SCAN with all electrons in 11 small molecules, the gradients at In, Ga and Zn were on average 10 to 12% too small with the usual potentials, and 2 to 4% with semicore ones, which free the next s and p shells. With either they were about 4% too small at O, and 3% too large at H. In four cells of amorphous InGaZnO₄, semicore potentials raised In's by 10%, Ga's by 9% and Zn's by 4%. No value here is corrected for that. In five defects' cells with the usual potentials, a cutoff of 600 eV or four k-points moved an element's in r²SCAN by under 1% on average. No larger cell was tried, and no second code has repeated a film.", "lab_check": "Against seven measured couplings of Zn, Ga and O in crystalline oxides and hydroxides, r²SCAN's median miss was 20%, which misses our bar of 15%, LAK's 20% and HSE06's 18%. r²SCAN's were 20 to 26% too small at three Ga, 43% at the one Zn, and up to 17% too large at three O. With semicore potentials, which we tried afterwards, its median miss was 18%. We found none at In or H, or in a film.", "series": "Quadrupole couplings: added H atoms in amorphous In–Ga oxide (In:Ga = 3:1)", "cell": {"name": "cell 7, site 149", "atoms_with_no_defect": "In54 Ga18 O108", "side_Å": 13.26, "film's_density_g/cm³": 6.51}, "charge": "−1", "hydrogen_is": "a hydroxyl", "atoms_within_4_Å_of_the_defect_or_described_below,_by_their_numbers_in_this_cell,_xyz_in_Å": "H 180: 0.00 0.00 0.00; O 149: -0.86 0.13 0.45; O 85: 0.52 1.11 -1.57; Ga 67: -1.65 -1.53 0.63; O 140: 1.58 -1.17 1.42; In 43: -1.69 1.57 -1.29; O 90: -0.70 -2.58 -0.47; In 0: -0.67 1.75 2.03; O 160: 1.93 -1.52 -1.38; Ga 62: 1.81 2.25 -0.92; O 127: -1.12 2.83 0.30; In 3: 1.17 -0.10 -3.11; In 17: 3.24 -0.71 0.15; O 100: -2.54 -0.11 -2.20; O 148: 1.40 2.33 2.00; In 23: 1.25 -3.19 0.12; Ga 71: 1.25 -0.77 3.18; O 96: -0.36 0.22 3.49; O 118: -1.84 -2.25 2.30; O 128: 3.39 1.24 -0.86; O 88: -2.86 0.89 2.21; O 115: -3.46 -1.46 0.33", "about_this_form": ["This form is a minimum in r²SCAN, but not in HSE06. Relaxing it in HSE06 in our DFT code led to another structure, with a move of 0.7 Å and a formation energy about 0.2 eV lower. All values here, HSE06's included, are at r²SCAN's structure.", "In r²SCAN this form's highest filled level lies over the conduction edge or within 0.3 eV of it, so in a larger cell the band may take its electrons.", "Its H is bonded as at charge +1, and metals nearby trap the two further electrons. Except in Ga-rich films with no In, such forms nearly always lie over their site's form at +1 in HSE06, even with the Fermi level at the conduction edge.", "The film doesn't go back once this defect is undone, so its changes include a lasting rearrangement."], "nuclei": [{"nucleus": "²H of atom 180", "is": "a hydroxyl's H", "neighbours_(and_how_many_O_each_metal_has)": "nearest O at 0.977 and 1.99 Å; its O has Ga at 1.85 Å (4 O), In at 2.27 Å (6 O), In at 2.40 Å (6 O)", "C_Q_MHz": {"r²SCAN": 0.26, "LAK": 0.26, "HSE06": 0.262}, "η": {"r²SCAN": 0.07, "LAK": 0.07, "HSE06": 0.08}}, {"nucleus": "¹⁷O of atom 149", "is": "a hydroxyl's O", "neighbours_(and_how_many_O_each_metal_has)": "Ga at 1.85 Å (4 O), In at 2.27 Å (6 O), In at 2.40 Å (6 O); H at 0.977 Å", "from_the_defect_Å": 0.98, "in_the_perfect_film": "Ga at 1.84 Å (4 O), Ga at 1.98 Å (5 O), In at 2.24 Å (6 O), In at 2.43 Å (6 O)", "moved_from_there_Å": 0.27, "in_the_perfect_film_in_r²SCAN": {"C_Q_MHz": -3.77, "η": 0.59}, "C_Q_MHz": {"r²SCAN": -5.21, "LAK": -5.46, "HSE06": -5.19}, "η": {"r²SCAN": 0.73, "LAK": 0.66, "HSE06": 0.76}}, {"nucleus": "⁷¹Ga of atom 62", "is": "a metal with a share of the trapped electrons", "neighbours": "O at 1.85, 1.88 and 1.95 Å; nearest metal In at 2.96 Å", "from_the_defect_Å": 3.04, "in_the_perfect_film": "O at 1.86, 1.98, 1.98, 1.98 and 2.03 Å; nearest metal In at 2.83 Å", "moved_from_there_Å": 2.32, "s_electrons_gained_in_r²SCAN": 0.16, "in_the_perfect_film_in_r²SCAN": {"C_Q_MHz": 24.1, "η": 0.56}, "C_Q_MHz": {"r²SCAN": 15.1, "LAK": 14.3, "HSE06": 15.3}, "η": {"r²SCAN": 0.65, "LAK": 0.68, "HSE06": 0.66}}], "other_atoms_within_4_Å": {"columns": "the atom (and its neighbours), its distance from the defect in Å, C_Q in MHz in the perfect film in r²SCAN, the same here in r²SCAN, LAK and HSE06, and η here in r²SCAN", "rows": ["O 85 (In2Ga) 1.99 5.47 5.59 5.24 5.78 0.55", "Ga 67 (4 O) 2.34 12.1 -13.2 -13.2 -13.7 0.56", "O 140 (In2Ga, was InGa2) 2.43 -5.17 5.37 5.09 5.56 0.91", "In 43 (6 O) 2.64 -230 -220 -218 -231 0.62", "O 90 (In2Ga) 2.72 4.96 4.93 4.57 5.13 0.16", "In 0 (6 O) 2.77 -180 -186 -185 -194 0.19", "O 160 (In3Ga, was In2Ga2) 2.82 -2.63 -3.46 -3.32 -3.61 0.27", "O 127 (In3) 3.06 3.63 3.52 3.28 3.74 0.41", "In 3 (5 O, was 4 O) 3.32 164 -129 -130 -139 0.67", "In 17 (5 O, was 6 O) 3.32 208 297 292 313 0.37", "O 100 (In2Ga) 3.36 6.45 6.40 5.91 6.67 0.47", "O 148 (In3) 3.37 4.87 4.18 3.82 4.51 0.36", "In 23 (7 O, was 6 O) 3.43 206 -293 -292 -309 0.25", "Ga 71 (4 O) 3.50 -9.5 -11.3 -11.4 -11.9 0.39", "O 96 (In3Ga) 3.51 -3.22 -3.24 -3.15 -3.30 0.72", "O 118 (In3Ga) 3.71 -3.12 3.35 3.11 3.50 0.88", "O 128 (In3Ga) 3.71 -4.21 -1.65 -1.41 -1.62 0.61", "O 88 (In3Ga) 3.72 -4.02 -4.26 -4.06 -4.38 0.31", "O 115 (InGa2) 3.77 3.79 3.93 3.66 4.15 0.22"]}, "run_times": ["r²SCAN ground state, with core levels and field gradients, in VASP, 2 runs (180 to 181 atoms): 621 to 654 s each on 16 vCPUs (Intel Xeon).", "LAK ground state, with core levels and field gradients, in VASP (181 atoms): 719 s on 16 vCPUs (AMD EPYC).", "HSE06 ground state, with core levels and field gradients, in VASP (181 atoms): 3,075 s on 16 vCPUs (AMD EPYC)."]}